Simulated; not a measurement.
{"material": "amorphous SiO₂/largely crystalline HfO₂ with an oxide layer of 50% Li and 50% Sc", "family": "dipole layers between amorphous silica and largely crystalline hafnia", "design": {"dopant": "Sc", "codopant": "Li", "share": 50}, "added_cations_1e14_per_cm2": {"Li": 3.63, "Sc": 3.63}, "method": "Learned potentials made this structure. NEP89 quenched the two films, and PET-MAD relaxed them, and then, with every mass set to 25 u, melted the middle of the stack at 5000 K, held it at 3200 K for 4.5 ps, cooled it to 1400 K in 9 ps and then to 100 K, and relaxed it. r²SCAN at 500 eV (PAW, Γ point, dipole correction) then relaxed it for up to 12 steps, towards 0.12 eV/Å. Atoms tagged 0 stayed where the potentials put them, and those tagged 2 moved as one body. The undoped stacks' and crystalline oxides' values were calculated beforehand in the DFT code, with the same PAW files. A threshold shift is the vacuum step of a blank, which is the same stack with a layer of HfO₂, less this stack's.", "check_against_measurements": "This method missed its check: for six elements, differences between mean shifts were 0.32 V off, where 0.25 was allowed and predicting no change gives 0.44. That supports a large change's direction, and not its size. The other quantities are unchecked. No measured shift was compared for Li. Measured with Sc alone, in other stacks: −0.05 V for a whole film of its oxide, with fixed charge taken out (Adachi et al., ECS Transactions 11(4), 157, 2007).", "limits": "There is no silicon channel, gate metal or fixed charge, and the layer was put at the interface by hand. The potentials have no explicit long-range electrostatics. PET-MAD's energies favour large dipoles more than r²SCAN's do, so it probably exaggerates differences between layers. The slab's free faces can set its gap. The melt's height is fixed by an assumed volume for each oxide, which the added thickness mostly repeats.", "note": "This is one small glass. Its step scatters from glass to glass by 0.6 to 1.2 V, depending on the layer, so only the mean of many is a prediction. A state's shares are as the DFT code divides it among the atoms, and another division would give other shares.", "zero_of_the_shifts": "The blank only adds HfO₂ to HfO₂, which should shift nothing, yet its vacuum step lies 0.26 ± 0.05 V from that of the stack with no layer, for an unknown cause. So the zero of these shifts is unsure by about that much, and those from the blank were mostly more negative than the measured ones.", "threshold_shift_of_all_cells_V": {"mean": -0.654, "standard_error": 0.082, "cells": 128, "mean_from_the_stack_with_no_layer": -0.389}, "r2SCAN": {"vacuum_step_hafnia_less_silica_eV": -1.8, "slab_gap_eV": 4.226, "highest_filled_state_shares": {"O": 0.95, "Si": 0.01, "Hf": 0.04, "Sc": 0.0, "Li": 0.0}, "lowest_empty_state_shares": {"O": 0.4, "Si": 0.0, "Hf": 0.6, "Sc": 0.0, "Li": 0.0}, "threshold_shift_V": 0.534, "largest_force_left_eV_per_angstrom": 0.077, "dopants": {"Li": {"effective_coordination_number": 3.42, "oxygen_bond_angstrom": 2.024, "share_of_its_oxygens_on_Si": 0.36, "share_of_its_oxygens_on_Hf": 0.71}, "Sc": {"effective_coordination_number": 4.12, "oxygen_bond_angstrom": 2.022, "share_of_its_oxygens_on_Si": 0.5, "share_of_its_oxygens_on_Hf": 0.62}}, "Si_O_Si_bridges": 41, "oxygens_on_one_Si": 14, "O_O_bonds": 0}, "structure_from_the_learned_potentials": {"cell_angstrom": [10.5, 10.5, 28.0], "elements": "O O Si O O O O O O Si Si O Si Si Si O O O Si O O O Si O O O Si Si O O Si O O O Si O Si O O Si O O O O O Si O Si O Si Si O O Si Si Si O O O O O Si O O O O Si Si O O O O Hf O O Hf Hf O O Hf O O O Hf O O O O O O O O O Hf O O O Hf Hf O O Hf O Hf O O Hf O Hf O Hf O O O Hf O Hf Hf O O O O O Hf Hf O Hf Hf Hf Hf O O O O O O Hf O O O O Hf O O Sc O O O O Li Li Sc O Sc Li Li O O Sc O", "tags": "0111101110000010111110111110000101101110001000100110001101101110110101012112212111112221121122221122211112222121211112222211211211111122112222221111111111111111", "positions_angstrom": [[4.499, 5.243, 7.964], [1.895, 2.454, 9.675], [6.313, 6.038, 11.583], [7.387, 6.962, 10.775], [0.193, 7.477, 12.009], [5.368, 9.921, 7.793], [9.23, 3.039, 12.0], [8.411, 8.692, 13.488], [9.389, 5.396, 10.839], [0.792, 3.009, 8.614], [7.914, 2.068, 6.34], [8.447, 5.785, 8.473], [2.76, 0.124, 5.599], [0.438, 2.083, 5.829], [8.662, 6.475, 9.897], [2.792, 8.955, 5.186], [1.029, 4.08, 11.565], [9.541, 7.783, 9.614], [10.025, 3.954, 10.968], [7.04, 4.767, 12.319], [10.476, 5.729, 14.384], [0.823, 3.657, 5.445], [2.87, 8.472, 10.481], [5.98, 0.992, 9.781], [1.343, 8.758, 10.035], [9.653, 9.78, 11.316], [9.406, 8.446, 17.403], [3.788, 9.513, 7.987], [1.086, 4.467, 7.895], [6.609, 2.054, 5.335], [2.963, 7.455, 6.017], [3.508, 7.065, 9.982], [4.731, 3.863, 5.709], [6.69, 2.061, 11.908], [4.138, 5.641, 9.517], [4.02, 1.155, 5.181], [2.382, 3.446, 10.882], [4.419, 5.536, 16.675], [3.127, 7.187, 14.289], [8.201, 5.135, 7.016], [9.337, 1.757, 5.587], [6.716, 5.608, 6.447], [5.792, 8.441, 15.085], [8.079, 3.522, 7.044], [2.84, 0.066, 7.219], [6.01, 0.874, 8.209], [5.47, 5.398, 10.377], [5.057, 2.26, 5.867], [9.622, 5.495, 6.246], [8.466, 9.881, 12.406], [5.986, 0.701, 11.35], [3.342, 8.028, 7.494], [1.396, 0.926, 5.139], [5.08, 5.308, 6.434], [2.687, 8.622, 13.704], [8.06, 2.255, 12.693], [7.493, 1.018, 7.53], [1.601, 1.347, 14.057], [9.759, 3.483, 16.175], [1.676, 6.366, 6.034], [3.076, 4.596, 10.042], [6.916, 4.546, 13.91], [9.965, 3.215, 9.519], [4.261, 6.503, 5.636], [3.655, 9.587, 9.606], [6.97, 9.923, 11.714], [0.707, 5.04, 6.383], [10.454, 8.449, 10.772], [0.707, 1.94, 7.411], [3.254, 2.858, 12.067], [5.08, 1.998, 7.48], [4.616, 0.432, 12.082], [9.184, 4.637, 21.322], [5.568, 10.047, 19.27], [7.797, 8.741, 17.713], [3.933, 2.05, 22.427], [7.433, 2.051, 22.429], [4.032, 10.398, 17.236], [5.682, 5.999, 22.802], [1.558, 3.61, 17.097], [0.599, 5.484, 17.137], [5.785, 4.806, 19.223], [9.598, 7.393, 18.662], [9.333, 5.43, 15.95], [0.429, 8.774, 21.046], [9.186, 3.195, 22.851], [3.932, 8.773, 21.043], [8.595, 0.816, 13.161], [3.507, 9.903, 14.323], [3.937, 6.051, 20.844], [7.674, 3.039, 14.115], [3.534, 2.842, 17.704], [7.427, 8.772, 21.044], [9.177, 9.886, 21.329], [7.431, 6.053, 20.844], [9.178, 0.751, 22.801], [6.642, 3.354, 16.59], [0.922, 6.419, 18.834], [5.68, 9.889, 21.332], [7.437, 3.523, 21.035], [2.182, 3.192, 22.845], [7.295, 0.322, 18.539], [1.153, 8.934, 14.239], [3.432, 1.398, 13.414], [9.01, 4.59, 19.298], [0.433, 6.053, 20.842], [5.685, 4.639, 21.32], [5.682, 0.754, 22.808], [0.43, 7.296, 22.432], [9.151, 10.186, 19.283], [3.931, 7.297, 22.432], [0.213, 9.428, 17.353], [9.177, 8.441, 22.856], [5.473, 7.404, 18.667], [8.326, 1.975, 15.996], [2.606, 7.359, 18.568], [7.37, 3.688, 18.496], [0.431, 2.05, 22.426], [2.181, 5.997, 22.798], [3.935, 3.521, 21.034], [2.181, 0.75, 22.799], [0.429, 0.802, 20.842], [7.692, 5.655, 17.427], [7.371, 6.902, 18.849], [7.428, 7.297, 22.433], [2.555, 3.85, 15.476], [0.459, 0.442, 18.71], [2.181, 9.884, 21.327], [4.638, 3.542, 16.045], [4.119, 5.955, 18.591], [5.358, 4.548, 14.358], [5.996, 2.019, 18.835], [2.171, 4.754, 19.061], [2.261, 10.365, 19.248], [3.939, 0.802, 20.844], [2.181, 8.44, 22.855], [4.159, 1.145, 18.744], [9.543, 0.56, 15.571], [7.428, 0.803, 20.845], [0.433, 3.522, 21.032], [5.678, 8.444, 22.861], [2.185, 4.636, 21.32], [9.181, 5.999, 22.8], [5.684, 3.197, 22.847], [5.12, 10.262, 15.654], [1.057, 1.662, 17.288], [9.38, 7.642, 15.988], [4.652, 1.788, 14.947], [7.687, 5.669, 14.733], [6.298, 8.545, 13.057], [4.032, 8.833, 18.561], [4.945, 6.676, 14.747], [6.898, 0.509, 16.514], [10.16, 7.592, 13.85], [1.599, 4.855, 14.002], [7.64, 8.422, 15.332], [5.592, 6.872, 12.745], [2.928, 8.655, 12.087], [0.907, 0.192, 15.404], [8.524, 1.967, 18.059]]}, "structure_after_r2SCAN": {"cell_angstrom": [10.5, 10.5, 28.0], "elements": "O O Si O O O O O O Si Si O Si Si Si O O O Si O O O Si O O O Si Si O O Si O O O Si O Si O O Si O O O O O Si O Si O Si Si O O Si Si Si O O O O O Si O O O O Si Si O O O O Hf O O Hf Hf O O Hf O O O Hf O O O O O O O O O Hf O O O Hf Hf O O Hf O Hf O O Hf O Hf O Hf O O O Hf O Hf Hf O O O O O Hf Hf O Hf Hf Hf Hf O O O O O O Hf O O O O Hf O O Sc O O O O Li Li Sc O Sc Li Li O O Sc O", "tags": "0111101110000010111110111110000101101110001000100110001101101110110101012112212111112221121122221122211112222121211112222211211211111122112222221111111111111111", "positions_angstrom": [[4.499, 5.243, 7.964], [1.941, 2.485, 9.649], [6.362, 5.967, 11.597], [7.407, 6.911, 10.777], [0.245, 7.398, 12.031], [5.368, 9.921, 7.793], [9.278, 2.968, 12.009], [8.542, 8.648, 13.544], [9.42, 5.351, 10.831], [0.792, 3.009, 8.614], [7.914, 2.068, 6.34], [8.447, 5.785, 8.473], [2.76, 0.124, 5.599], [0.438, 2.083, 5.829], [8.691, 6.445, 9.903], [2.792, 8.955, 5.186], [1.045, 4.013, 11.585], [9.571, 7.76, 9.662], [10.046, 3.906, 10.974], [7.153, 4.727, 12.326], [10.795, 5.651, 14.44], [0.823, 3.657, 5.445], [2.958, 8.456, 10.501], [6.045, 0.939, 9.788], [1.414, 8.669, 10.077], [9.755, 9.745, 11.378], [9.748, 8.341, 17.445], [3.788, 9.513, 7.987], [1.086, 4.467, 7.895], [6.609, 2.054, 5.335], [2.963, 7.455, 6.017], [3.68, 7.096, 9.986], [4.731, 3.863, 5.709], [6.747, 1.997, 11.926], [4.191, 5.625, 9.534], [4.02, 1.155, 5.181], [2.417, 3.448, 10.881], [4.657, 5.436, 16.758], [3.31, 7.237, 14.39], [8.201, 5.135, 7.016], [9.337, 1.757, 5.587], [6.716, 5.608, 6.447], [5.993, 8.399, 15.115], [8.079, 3.522, 7.044], [2.84, 0.066, 7.219], [6.01, 0.874, 8.209], [5.497, 5.295, 10.419], [5.057, 2.26, 5.867], [9.622, 5.495, 6.246], [8.567, 9.837, 12.465], [6.057, 0.635, 11.354], [3.342, 8.028, 7.494], [1.396, 0.926, 5.139], [5.08, 5.308, 6.434], [2.839, 8.617, 13.726], [8.107, 2.2, 12.714], [7.493, 1.018, 7.53], [1.758, 1.376, 14.12], [9.794, 3.365, 16.056], [1.676, 6.366, 6.034], [3.055, 4.67, 10.094], [7.151, 4.547, 13.926], [9.974, 3.167, 9.53], [4.261, 6.503, 5.636], [3.658, 9.609, 9.606], [7.065, 9.882, 11.768], [0.707, 5.04, 6.383], [10.518, 8.392, 10.813], [0.707, 1.94, 7.411], [3.296, 2.861, 12.075], [5.08, 1.998, 7.48], [4.666, 0.403, 12.064], [9.55, 4.525, 21.399], [5.91, 9.938, 19.331], [8.147, 8.639, 17.784], [4.298, 1.938, 22.505], [7.798, 1.939, 22.507], [4.322, 10.321, 17.303], [6.047, 5.887, 22.88], [2.029, 3.474, 17.244], [0.897, 5.234, 17.229], [6.156, 4.709, 19.299], [9.952, 7.265, 18.69], [9.641, 5.311, 15.977], [0.794, 8.661, 21.123], [9.551, 3.083, 22.929], [4.298, 8.66, 21.12], [8.645, 0.777, 13.249], [3.62, 9.923, 14.36], [4.302, 5.939, 20.921], [7.758, 2.983, 14.125], [3.927, 2.746, 17.791], [7.792, 8.659, 21.122], [9.543, 9.773, 21.406], [7.796, 5.941, 20.921], [9.544, 0.639, 22.879], [6.868, 3.206, 16.66], [1.246, 6.245, 18.884], [6.046, 9.777, 21.409], [7.803, 3.41, 21.113], [2.547, 3.08, 22.923], [7.638, 0.197, 18.57], [1.287, 8.899, 14.219], [3.578, 1.411, 13.437], [9.333, 4.507, 19.359], [0.798, 5.941, 20.92], [6.051, 4.527, 21.398], [6.047, 0.642, 22.886], [0.795, 7.184, 22.509], [9.508, 10.094, 19.355], [4.297, 7.185, 22.509], [0.562, 9.319, 17.403], [9.542, 8.329, 22.934], [5.845, 7.286, 18.724], [8.514, 1.824, 15.937], [2.918, 7.21, 18.651], [7.708, 3.54, 18.518], [0.796, 1.937, 22.503], [2.546, 5.885, 22.876], [4.3, 3.409, 21.111], [2.546, 0.638, 22.876], [0.794, 0.69, 20.92], [8.004, 5.51, 17.449], [7.744, 6.728, 18.902], [7.793, 7.184, 22.51], [2.857, 3.683, 15.534], [0.814, 0.314, 18.768], [2.546, 9.772, 21.404], [4.951, 3.458, 16.054], [4.485, 5.86, 18.676], [5.618, 4.569, 14.451], [6.36, 1.905, 18.939], [2.539, 4.619, 19.166], [2.618, 10.273, 19.325], [4.304, 0.69, 20.922], [2.546, 8.328, 22.932], [4.53, 1.024, 18.832], [9.758, 0.382, 15.638], [7.794, 0.69, 20.923], [0.798, 3.41, 21.109], [6.043, 8.332, 22.938], [2.55, 4.524, 21.398], [9.547, 5.887, 22.878], [6.049, 3.085, 22.924], [5.316, 10.215, 15.661], [1.33, 1.61, 17.376], [9.671, 7.557, 16.03], [4.91, 1.736, 14.913], [8.038, 5.606, 14.701], [6.529, 8.402, 13.14], [4.393, 8.727, 18.606], [5.088, 6.65, 14.813], [7.108, 0.356, 16.556], [10.315, 7.493, 13.893], [1.638, 4.401, 13.981], [7.868, 8.545, 15.469], [5.688, 6.8, 12.79], [3.046, 8.621, 12.11], [1.128, 0.111, 15.416], [8.808, 1.831, 18.02]]}, "run_times": ["melt and quench of 2 cells with the learned potential PET-MAD, 64 runs (160 atoms): 2,253 to 5,041 s each on 4 vCPUs (AMD EPYC, Intel Xeon).", "r²SCAN relaxation, 128 runs (160 atoms): 98 to 742 s each on 16 vCPUs (AMD EPYC, Intel Xeon).", "HSE06 single point, 4 runs (160 atoms): 437 to 565 s each on 16 vCPUs (AMD EPYC)."]}